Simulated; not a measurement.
{"formula": "YPt4Au", "space_group": "F-43m", "property": "phonon-limited electrical resistivity", "method": {"name": "Harmonic phonons and their coupling to the electrons by linear response in PBEsol, with spin–orbit coupling, and then the Boltzmann equation, whose result our own script scales to the converged plasma energy", "program": "dft", "known_error": "In our tests on 16 heavy metals it gave 0.6 to 1.3 times the measured resistivities, and typically 0.85 times."}, "notes": ["The mesh of phonons stands for a supercell 13 Å wide. The electrons' smearing of 0.4 eV, with which the phonons were calculated, can hide a weak charge-density wave. For the sums over the Fermi surface, the phonons and their coupling were interpolated onto a much denser mesh.", "In our tests on 19 superconductors, which were without spin–orbit coupling, λ in PBEsol missed the value inferred from experiment by a factor of 1.4 on average.", "It's in PBEsol since we don't run r²SCAN's linear response with spin–orbit coupling."], "caution": "Some of these results are doubtful; see the notes after them.", "values": {"resistivity_300K_microohm_cm": 49, "resistivity_rise_300K_percent_per_K": 0.34, "resistivity_77K_microohm_cm": 11, "resistivity_of_8nm_wire_along_best_of_three_axes_300K_microohm_cm": 66, "current_weighted_mean_free_path_300K_nm": 2.9, "drude_lifetime_300K_fs": 5.2, "electronic_thermal_conductivity_by_wiedemann_franz_300K_W_per_m_K": 15, "plasma_energy_eV": 4.4, "root_mean_square_fermi_speed_1e6_m_per_s": 0.46, "states_of_both_spins_at_fermi_level_per_eV_per_atom": 0.61, "electron_phonon_coupling_lambda": 0.73, "transport_electron_phonon_coupling": 0.79, "phonon_energy_below_which_half_of_the_transport_coupling_lies_meV": 5.8, "phonon_energy_below_which_half_of_the_resistivity_at_77K_lies_meV": 5.0}, "structure": {"cell": {"a": 7.518}, "sites": [["Y", "4a", 0, 0, 0], ["Pt", "16e", 0.6245, 0.6245, 0.6245], ["Au", "4c", 0.25, 0.25, 0.25]], "relaxed_in": "r²SCAN", "starting_structure": "a calculated one from the Alexandria database"}, "ground_state": {"method": "r²SCAN", "program": "dft", "energy_above_hull_meV_per_atom": 0, "magnetic_order": "none"}, "notes_on_the_results": {"notes": ["A separate calculation in r²SCAN, without spin–orbit coupling, gave 25 μΩ cm at 300 K, so either value may be well off.", "The values aren't for the structure given, but for the one to which it relaxes again in PBEsol without spin–orbit coupling, where its volume is 2.1% smaller.", "In μΩ cm, the resistivity is 1207 times the transport coupling, λ_tr, over the square of the plasma energy in eV, times 0.99 for how fully 300 K excites the phonons, and times 0.99 for the rest: the current favours the states that scatter least, and the bands change within kT of the Fermi level. The rise with temperature and the value at 77 K are by Ziman's formula, which at 77 K lay 10 to 80% above the full Boltzmann equation in our tests.", "The mean free path is so short that a real crystal's resistivity would begin to saturate, below the value given. The wire is a square one along an edge of the cubic cell, whose walls scatter every electron diffusely. Wires in other directions may differ: in our two tests on cubic metals, they gave up to 7% more in NiAl, and about twice as much in ReO₃.", "The mean free path isn't scaled to the converged plasma energy, and its convergence with the mesh for the Fermi surface wasn't checked. With an eighth of the points on the mesh for the Fermi surface, the resistivity comes out within 1%, and the wire's differs by 1%. The full mesh's density of states is within 3% of the converged one. The phonons' own mesh wasn't refined. At q = (0.5, 0.5, 0.5) in the reciprocal axes of the cell that is given, where a distortion would double the primitive cell, the phonons are merely interpolated, so an instability there could be missed. Correcting the interpolated phonons on a finer mesh of k-points moves λ by an estimated 16%, so it is rougher than usual.", "The remaining notes are on the crystal's structure and ground state.", "Spin–orbit coupling takes the ground state's density of states at the Fermi level from 0.47 to 0.57 per eV per atom."]}, "run_times": {"this_property": ["PBEsol single point, 2 runs (6 atoms): 5 s (5×5×5 k-mesh) and 17 s (1,024 k-points) on 4 vCPUs (Intel Xeon).", "PBEsol relaxation (6 atoms, 7×7×7 k-mesh, 5 steps): 10 s on 4 vCPUs (Intel Xeon).", "PBEsol+SOC DFPT electron–phonon coupling with its ground state, Boltzmann resistivity and Eliashberg equations (6 atoms, 432 k-points, 16-point q-mesh, 8,192-point fine k- and q-mesh): 38 min on 60 vCPUs (Intel Xeon).", "Together these used 38 vCPU-hours."]}}